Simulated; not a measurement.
{"conductor": "Al3Ir (space group P6_3/mmc)", "space_group": "P6_3/mmc (194)", "shape": "a free-standing wire along [10-10]", "atoms_in_the_bare_cut's_repeat": "Al24Ir8", "nominal_diameter_nm_at_r²SCAN's_lattice": 0.92, "series": ["The wires of Al3Ir (space group P6_3/mmc) along [10-10]", "Conductors' bare wires of about 0.8 nm in diameter"], "about": "The ballistic conductance counts the channels that are open along the current, with the atoms at rest. It's the most that this perfect periodic structure could pass, with ideal contacts, and isn't a resistivity: a real line conducts far less once it's longer than a mean free path, and roughness can scatter its surface's states most.", "method": "Plane-wave PAW DFT in VASP, in r²SCAN, PBEsol, RPBE and PBEsol+SOC, at 450 eV, with the datasets Al and Ir, about 11 Å of vacuum and no dipole correction. The structure is r²SCAN's, and in PBEsol and RPBE it's scaled evenly to that method's own bulk volume, without being relaxed again. PBEsol+SOC adds spin–orbit coupling to PBEsol's converged potential, without further self-consistency. The self-consistent run, which gives the work function, has a Gaussian smearing of 0.06 eV, and k-points that span 60 Å or more. In its fixed potential we took the bands and their slopes at 27 k-points in r²SCAN, on a mesh that is 3 times as fine near the Fermi level. Our own script then continued each level linearly across its cell of that mesh, found the chemical potential at 300 K, and averaged the number of open channels over the electrons' energies. The bulk's values are calculated likewise, along the same direction. The nominal diameter and cross-section are those of a cylinder that holds the conductor's atoms at the bulk's mean volume for an atom. The excess energy is at 0 K, over as much of the bulk crystal as its atoms make. 1 fΩ m² is 10⁻¹⁵ Ω m², and one quantum is 77.5 µS.", "structure_found_by": "Of the round cuts of about this diameter through the crystal, we took the one that breaks the fewest bonds for its girth and keeps near the formula, by a count of bonds and not by DFT. It keeps r²SCAN's bulk lattice along its axis, in the shortest repeat. PBEsol relaxed all its atoms, both as cut and from a shaken start with no symmetry. The shaken one ended 0.340 eV lower, and r²SCAN then relaxed that. Longer repeats and other packings weren't searched, so it needn't be the lowest form, and a real wire might reconstruct or break up. r²SCAN's relaxation has 0.1 eV of smearing, and k-points that span 80 Å or more. With those it also tried a start with parallel moments and one with mixed signs. No moment of 0.1 μB stayed that lowers the cell by 3 meV, so the final runs start with no spin.", "tests": "Our sums gave free electrons' exact conductance within 1% in one, two and three dimensions, but they can miscount at a node or a small gap, usually upwards, unless the mesh there is very fine. Several metals' bulk conductances are within about 1% of those that a second code, our DFT code, gave by another method, and CoSi's and CuAl2's within 3%. A finer mesh moved most tested bulks' by at most about 1%. In six wires, of Cu, Ru, Mo, NiAl, CoSi and NbAs, a cutoff of 600 eV, 5 Å more vacuum or denser k-points in the self-consistent run moved r²SCAN's conductance by at most 1.3%, its excess energy by 0.2% and its work function by 0.09 eV (2%). Two other settings matter more. ", "lab_check": "The conductance hasn't been checked against measurements. The work functions missed our check, on 24 clean faces of ten elements, in films of 1.5 nm or more, against Derry, Kern and Worth's recommended values (as arXiv:1902.07811 quotes them). On average r²SCAN's were 0.28 eV (5.9%) off, PBEsol's 0.20 eV (4.2%) and RPBE's 0.41 eV (8.7%), mostly too low, where our mark was 5%. Their changes between faces were 38 to 43% off, against a mark of 35%, though about 89% had the right sign.", "doubts": ["Some of these results are doubtful; see the notes after them."], "results": {"r²SCAN": {"ballistic_conductance_along": {"[10-10]": {"in_quanta_of_2e2_over_h": 3.0, "per_area_of_the_cross_section_per_fOhm_m2": 0.352, "the_bulk's_per_fOhm_m2": 0.234, "over_the_bulk's": 1.51, "quanta_with_the_chemical_potential_shifted_by_eV": {"-0.2": 2.08, "-0.1": 2.62, "+0.1": 2.86, "+0.2": 3.82}, "conductivity_over_the_bulk's_if_all_states_had_one_lifetime": 0.838}}, "density_of_states_at_the_chemical_potential_per_eV_and_atom_of_the_conductor": 0.327, "the_bulk's_density_of_states": 0.224, "work_function_eV": 4.31, "excess_energy_eV_per_atom": 0.737, "excess_energy_per_nominal_surface_J_m2": 1.77}, "PBEsol": {"lengths_scaled_by": 0.9998, "ballistic_conductance_along": {"[10-10]": {"in_quanta_of_2e2_over_h": 3.16, "per_area_of_the_cross_section_per_fOhm_m2": 0.371, "the_bulk's_per_fOhm_m2": 0.264, "over_the_bulk's": 1.4, "quanta_with_the_chemical_potential_shifted_by_eV": {"-0.2": 2.01, "-0.1": 2.51, "+0.1": 2.71, "+0.2": 3.83}, "conductivity_over_the_bulk's_if_all_states_had_one_lifetime": 0.696}}, "density_of_states_at_the_chemical_potential_per_eV_and_atom_of_the_conductor": 0.386, "the_bulk's_density_of_states": 0.249, "work_function_eV": 4.28, "excess_energy_eV_per_atom": 0.746, "excess_energy_per_nominal_surface_J_m2": 1.8}, "RPBE": {"lengths_scaled_by": 1.0118, "ballistic_conductance_along": {"[10-10]": {"in_quanta_of_2e2_over_h": 3.21, "per_area_of_the_cross_section_per_fOhm_m2": 0.367, "the_bulk's_per_fOhm_m2": 0.255, "over_the_bulk's": 1.44, "quanta_with_the_chemical_potential_shifted_by_eV": {"-0.2": 2.02, "-0.1": 2.56, "+0.1": 2.6, "+0.2": 3.81}, "conductivity_over_the_bulk's_if_all_states_had_one_lifetime": 0.683}}, "density_of_states_at_the_chemical_potential_per_eV_and_atom_of_the_conductor": 0.427, "the_bulk's_density_of_states": 0.251, "work_function_eV": 4.18, "excess_energy_eV_per_atom": 0.617, "excess_energy_per_nominal_surface_J_m2": 1.45}, "PBEsol+SOC": {"lengths_scaled_by": 0.9998, "ballistic_conductance_along": {"[10-10]": {"in_quanta_of_2e2_over_h": 3.05, "per_area_of_the_cross_section_per_fOhm_m2": 0.358, "the_bulk's_per_fOhm_m2": 0.261, "over_the_bulk's": 1.37, "quanta_with_the_chemical_potential_shifted_by_eV": {"-0.2": 2.03, "-0.1": 2.43, "+0.1": 2.52, "+0.2": 3.72}, "conductivity_over_the_bulk's_if_all_states_had_one_lifetime": 0.632}}, "density_of_states_at_the_chemical_potential_per_eV_and_atom_of_the_conductor": 0.415, "the_bulk's_density_of_states": 0.254}}, "agreement_on_the_conductance_per_area": {"[10-10]": {"range_across_methods_as_percent_of_their_mean": 5, "it_is": "above the bulk's in every method"}}, "inside_the_wire": {"about": "In r²SCAN. The shares of the conductance along [10-10] weigh each state by its projections on the atoms' spheres, which favour d orbitals.", "a_bond_joins_atoms_of_the_ideal_cut_within_A": 3.06, "percent_of_the_bulk's_bonds_lost": 25, "mean_change_in_a_bond's_length_percent": 0.7, "widest_distance_across_between_nuclei_A": 8.5, "percent_of_atoms_that_lost_a_bond": 75, "percent_of_the_conductance_on_those": 92}, "structure_in_r²SCAN": {"repeat_A": [[7.3947, 0.0, 0.0]], "currents'_directions": {"[10-10]": [1.0, 0.0, 0.0]}, "atoms_A": [["Al", 2.598, 6.811, 9.013], ["Al", 5.136, 5.93, 8.11], ["Al", 1.437, 4.136, 8.114], ["Al", 6.289, 3.271, 9.015], ["Ir", 2.741, 6.081, 6.651], ["Ir", 4.689, 6.266, 10.572], ["Al", -0.183, 5.955, 10.315], ["Al", 3.515, 4.119, 10.286], ["Al", 0.268, 6.059, 6.573], ["Al", 3.964, 4.004, 6.579], ["Ir", 0.989, 3.804, 10.579], ["Ir", 6.437, 3.983, 6.65], ["Al", 5.918, 8.186, 9.275], ["Al", 0.806, 8.949, 8.45], ["Al", 4.502, 1.119, 8.456], ["Al", 2.217, 1.876, 9.285], ["Al", 2.151, 5.964, 11.518], ["Al", 5.209, 6.164, 5.553], ["Al", 1.51, 3.896, 5.557], ["Al", 5.837, 4.107, 11.523], ["Ir", 6.4, 8.063, 6.884], ["Ir", 0.992, 8.041, 10.66], ["Al", 3.384, 8.331, 11.284], ["Al", -0.322, 1.744, 11.271], ["Al", 3.993, 8.279, 6.602], ["Al", 0.292, 1.784, 6.612], ["Ir", 4.685, 2.032, 10.662], ["Ir", 2.699, 2.001, 6.892], ["Al", 6.214, 7.95, 11.85], ["Al", 1.392, 8.268, 6.005], ["Al", 5.086, 1.795, 6.009], ["Al", 2.528, 2.151, 11.858]]}, "notes_on_the_results": {"doubts": ["An atom moved by 0.9 Å from the ideal cut, so this has partly rebuilt itself, and may no longer have the named faces or the crystal's packing."]}, "run_times": ["r²SCAN relaxation of a bulk crystal, in VASP, 2 runs (8 atoms): 83 to 162 s each on 16 vCPUs (AMD EPYC, Intel Xeon).", "r²SCAN bands of a bulk crystal, in VASP (8 atoms): 291 s on 32 vCPUs (AMD EPYC).", "PBEsol relaxation of a bulk crystal, in VASP, 2 runs (8 atoms): 23 to 60 s each on 16 vCPUs (AMD EPYC, Intel Xeon).", "PBEsol bands of a bulk crystal, in VASP (8 atoms): 120 s on 32 vCPUs (Intel Xeon).", "RPBE relaxation of a bulk crystal, in VASP, 2 runs (8 atoms): 17 to 88 s each on 16 vCPUs (AMD EPYC).", "RPBE bands of a bulk crystal, in VASP (8 atoms): 118 s on 32 vCPUs (AMD EPYC).", "PBEsol bands with spin–orbit coupling of a bulk crystal, in VASP (8 atoms): 582 s on 32 vCPUs (Intel Xeon).", "PBEsol relaxation of a wire, in VASP, which ended unfinished, 2 runs (32 atoms): 1,433 to 1,619 s each on 32 vCPUs (AMD EPYC, Intel Xeon).", "PBEsol relaxation of a wire, in VASP, 2 runs (32 atoms): 498 to 950 s each on 32 vCPUs (AMD EPYC, Intel Xeon).", "r²SCAN relaxation of a wire, in VASP (32 atoms): 1,260 s on 32 vCPUs (AMD EPYC).", "r²SCAN single point of a wire, in VASP, 2 runs (32 atoms): 661 to 1,193 s each on 32 vCPUs (AMD EPYC).", "r²SCAN bands of a wire, in VASP (32 atoms): 2,845 s on 32 vCPUs (Intel Xeon).", "r²SCAN single point of a bulk crystal, in VASP (8 atoms): 354 s on 16 vCPUs (AMD EPYC).", "PBEsol bands of a wire, in VASP (32 atoms): 736 s on 32 vCPUs (Intel Xeon).", "PBEsol single point of a bulk crystal, in VASP (8 atoms): 90 s on 16 vCPUs (Intel Xeon).", "RPBE bands of a wire, in VASP (32 atoms): 817 s on 32 vCPUs (AMD EPYC).", "RPBE single point of a bulk crystal, in VASP (8 atoms): 86 s on 16 vCPUs (Intel Xeon).", "PBEsol bands with spin–orbit coupling of a wire, in VASP (32 atoms): 4,653 s on 32 vCPUs (Intel Xeon)."]}